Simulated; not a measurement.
{"formula": "Ag2S3", "space_group": "Fdd2", "property": "Seebeck coefficient against doping and temperature", "of": {"carriers": "holes"}, "method": {"name": "Boltzmann equation at a constant relaxation time, on HSE06's bands with spin–orbit coupling, as our own script fitted them to its levels and r²SCAN's", "program": "The DFT code and BoltzTraP2 26.3.1", "known_error": "In our tests on 16 doped crystals with gaps under 1 eV in r²SCAN, it missed 66 measured coefficients by 20 μV/K in the median, and nine in ten by under 70. Our checks add no k-points between the lines that a note describes, so a value can occasionally be off by several times what they show, above all where many bands cross near an edge, as in a supercell."}, "notes": ["Each mass is that of one parabolic band with as many holes and the same conductivity or Seebeck coefficient.", "The values without an axis are for grains of all orientations side by side.", "While one sign of carrier conducts, the coefficient depends on how the relaxation time changes with energy, and not on its length. The second set of values has scattering in proportion to the density of states, which in doped crystals missed measurements by more, nearly always falling short, and sometimes had the wrong sign.", "The highest power factor is sought among the dopings of 10¹⁷ to 10²¹ per cm³ that give the coefficient the carriers' own sign, and leave the Fermi level within 0.5 eV of the gap.", "Doping only moves the Fermi level in the static crystal's bands, which is crude at 10²¹ per cm³. Phonon drag and polarons are left out, and whether the crystal can be so doped or so heated isn't calculated.", "The remaining notes are on the crystal's structure and ground state.", "r²SCAN+rVV10 puts Cu's and Ag's filled d levels too high, so such a compound's gap is typically 0.6 to 1.1 eV too narrow, and can close."], "values": {"net_doping_per_cm3": [1e+18, 1e+19, 1e+20, 1e+21], "seebeck_coefficient_microvolt_per_K": {"300 K": [431, 239, 86, 22], "600 K": [525, 329, 150, 43], "900 K": [580, 383, 196, 64]}, "seebeck_coefficient_with_scattering_by_density_of_states_microvolt_per_K": {"300 K": [384, 193, 54, 4], "600 K": [472, 276, 103, 4], "900 K": [523, 326, 142, 8]}, "seebeck_coefficient_by_axis_microvolt_per_K": {"a": {"300 K": [430, 237, 84, 21], "600 K": [522, 326, 147, 42], "900 K": [578, 380, 193, 63]}, "b": {"300 K": [null, null, 87, null], "600 K": [528, 332, 153, 42], "900 K": [584, 387, 200, 60]}, "c": {"300 K": [434, 241, 87, 22], "600 K": [528, 331, 152, 45], "900 K": [583, 386, 199, 69]}}, "conductivity_over_relaxation_time_1e18_per_ohm_m_s": {"300 K": [0.048, 0.47, 4.4, 31], "600 K": [0.044, 0.44, 4.2, 30], "900 K": [0.041, 0.41, 4.0, 29]}, "conductivity_over_relaxation_time_by_axis_1e18_per_ohm_m_s": {"a": {"300 K": [0.08, 0.78, 7.1, 48], "600 K": [0.073, 0.72, 6.8, 47], "900 K": [0.067, 0.67, 6.3, 45]}, "b": {"300 K": [null, null, 3.0, null], "600 K": [0.031, 0.3, 2.9, 23], "900 K": [0.029, 0.29, 2.8, 21]}, "c": {"300 K": [0.032, 0.32, 3.0, 22], "600 K": [0.03, 0.3, 2.9, 22], "900 K": [0.028, 0.28, 2.7, 21]}}, "undoped_seebeck_coefficient_microvolt_per_K": {"900 K": 221}, "undoped_seebeck_coefficient_with_scattering_by_density_of_states_microvolt_per_K": {"900 K": 770}, "undoped_seebeck_coefficient_by_axis_microvolt_per_K": {"a": {"900 K": 370}, "b": {"900 K": null}, "c": {"900 K": 210}}, "undoped_conductivity_over_relaxation_time_1e18_per_ohm_m_s": {"900 K": 0.00017}, "undoped_conductivity_over_relaxation_time_by_axis_1e18_per_ohm_m_s": {"a": {"900 K": 0.00024}, "b": {"900 K": 0.00014}, "c": {"900 K": 0.00011}}, "undoped_carriers_of_each_sign_per_cm3": {"900 K": 2500000000000000.0}, "fermi_level_below_the_valence_band_top_eV": {"300 K": [-0.07, 0.0, 0.11, 0.47], "600 K": [-0.19, -0.06, 0.09, 0.46], "900 K": [-0.33, -0.15, 0.06, 0.44]}, "conductivity_mass_in_electron_masses": {"300 K": [0.59, 0.59, 0.64, 0.9], "600 K": [0.63, 0.64, 0.67, 0.93], "900 K": [0.68, 0.68, 0.71, 0.97]}, "seebeck_mass_in_electron_masses": {"300 K": [0.62, 0.62, 0.65, 0.73], "600 K": [0.64, 0.64, 0.65, 0.71], "900 K": [0.65, 0.66, 0.67, 0.72]}, "highest_power_factor_over_relaxation_time_1e10_W_per_m_K2_s": {"300 K": 3.5, "600 K": 9.4, "900 K": 16}, "doping_at_that_power_factor_per_cm3": {"300 K": 5e+19, "600 K": 1e+20, "900 K": 2e+20}, "seebeck_coefficient_at_that_power_factor_microvolt_per_K": {"300 K": 128, "600 K": 139, "900 K": 142}, "gap_of_these_bands_eV": 1.71}, "structure": {"cell": {"a": 12.162, "b": 16.744, "c": 4.385}, "sites": [["Ag", "16b", 0.049, 0.2071, 0], ["S", "8a", 0, 0, 0.3305], ["S", "16b", 0.1077, 0.0624, 0.0461]], "relaxed_in": "r²SCAN+rVV10", "starting_structure": "a calculated one from the Alexandria database"}, "ground_state": {"method": "r²SCAN+rVV10", "program": "dft", "energy_above_hull_meV_per_atom": 113, "magnetic_order": "none"}, "notes_on_the_results": {"notes": ["The bands are r²SCAN's, corrected by a fit to HSE06's own levels at 52 k-points. Near the edges the fit misses a point that is left out of it by about 7 meV, on average.", "The bands have a gap of 1.71 eV, against a gap of 1.00 eV in r²SCAN with spin–orbit coupling.", "Within 0.3 eV of their top, the valence bands have maxima at Γ (one valley).", "The sums count the calculated bands' states within 1.2 eV of the band edges, with BoltzTraP2's limit on the Fermi function's argument (fd._FD_XMAX) set to 60. For the second set, our script finds the mean squared velocity at each energy in bins of 0.005 meV, on up to eight randomly shifted k-meshes.", "BoltzTraP2 interpolated the bands from 627 k-points that symmetry leaves distinct, and misses further points near the edges by about 2 meV. The crystal's lattice planes lie up to 8.4 Å apart, so each k-point near a band edge was put on a line of 12 across the zone, at right angles to those planes. As a check, the sums were repeated with lines of half as many, and with a Fourier series that is smoother from one line to the next, each time with other random shifts. That changes the given tables of Seebeck coefficients and conductivities by 5% or less, with a coefficient's size taken as at least 86 μV/K and at most 500. Any that it changes by over 5%, or doesn't give, is null, as is an axis's coefficient wherever its conductivity is. So is any mass or power factor that rests on one, or itself changes by over 10%, or whose best doping isn't settled.", "The undoped values hang on the gap, and the coefficient above all on the assumption that electrons and holes have the same relaxation time. At 900 K they hold only for a perfect crystal, since a real one's defects can outnumber so few carriers. At 300 and 600 K so few carriers cross the gap that they aren't given."]}, "run_times": {"this_property": ["r²SCAN single point, 2 runs (10 atoms): 8 s (48 k-points) and 15 s (180 k-points) on 4 vCPUs (AMD EPYC).", "r²SCAN single point with band energies, 4 runs (10 atoms, 48 k-points): from 8 s (bands at 17 k-points) to 19 s (bands at 60 k-points) on 4 vCPUs (AMD EPYC), summing to 46 s.", "r²SCAN+SOC single point with band energies, 6 runs (10 atoms, 48 k-points): from 8 s (bands at 10 k-points) to 30 s (bands at 115 k-points) on 16 vCPUs, summing to 90 s.", "Gaussian-process model of a hybrid's correction to the bands, 4 runs: 1 to 2 s each on 4 vCPUs (Intel Xeon), summing to 6 s.", "HSE06+SOC single point with band energies, 3 runs (10 atoms, 24 k-points, light settings): from 84 s (bands at 12 k-points) to 3.0 min (bands at 18 k-points) on 16 vCPUs (AMD EPYC), summing to 6.6 min.", "r²SCAN+SOC single point with band energies, 4 runs (10 atoms, 48 k-points): from 74 s (bands at 104 k-points) to 2.3 min (bands at 103 k-points) on 16 vCPUs (Intel Xeon), summing to 6.0 min.", "BoltzTraP2, band interpolation and Boltzmann transport, 3 runs (10 atoms, 14 bands): from 26 s (627 irreducible k-points) to 34 s (441 irreducible k-points) on 4 vCPUs (AMD EPYC), summing to 86 s.", "BoltzTraP2, band interpolation and search for valleys (10 atoms, 14 bands, 218 irreducible k-points): 7 s on 4 vCPUs (AMD EPYC).", "Together these used 3.9 vCPU-hours."]}}